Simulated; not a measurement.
{"formula": "BaAuBi3", "space_group": "Pmn2_1", "property": "plasma frequency and Fermi velocity", "method": {"name": "r²SCAN+rVV10", "program": "The DFT code and BoltzTraP2 26.3.1", "known_error": "In our tests on 28 metals, its plasma frequencies missed the measured ones by 13% in the median and were mostly too high, most of all in the magnets Fe and FeSn, at 1.7 and 2.6 times the measured."}, "notes": ["BoltzTraP2 interpolated the bands from 791 irreducible k-points. The sums over the Fermi surface are at 300 K, without spin–orbit coupling. The plasma frequency is Drude's, unscreened. All electrons are taken to have one mean free path λ, which isn't calculated. Correlations that make electrons heavier are left out."], "values": {"plasma_frequency_eV": 2.89, "rms_fermi_velocity_1e5_m_per_s": 5.02, "resistivity_times_mean_free_path_1e-16_ohm_m2": 33.1, "lowest_plasma_frequency_eV": 2.76, "highest_plasma_frequency_eV": 3.04, "resistivity_times_mean_free_path_along_best_axis_1e-16_ohm_m2": 30.8, "resistivity_times_mean_free_path_along_worst_axis_1e-16_ohm_m2": 36.1}, "structure": {"cell": {"a": 6.807, "b": 6.961, "c": 6.82}, "sites": [["Ba", "2a", 0, 0.2391, 0], ["Au", "2a", 0, 0.6183, 0.3318], ["Bi", "2a", 0, 0.9052, 0.6233], ["Bi", "4b", 0.2463, 0.2914, 0.4895]], "relaxed_in": "r²SCAN+rVV10", "starting_structure": "a calculated one from the Alexandria database"}, "ground_state": {"method": "r²SCAN+rVV10", "program": "dft", "energy_above_hull_meV_per_atom": 98, "magnetic_order": "none"}, "notes_on_the_results": {"notes": ["The plasma frequency is 3.04 eV along c, 2.88 along b and 2.76 along a, with a root mean square of 2.89. On their own k-mesh, these sums have 0.41 states per eV and atom at the Fermi level.", "The resistivity times λ is 30.8 × 10⁻¹⁶ Ω m² along a, 32.9 along c and 36.1 along b, with a harmonic mean of 33.1."]}, "run_times": {"this_property": ["r²SCAN+rVV10 single point with band energies, 7 runs (10 atoms, 128 k-points): from 23 s (bands at 54 k-points) to 48 s (bands at 791 k-points) on 16 vCPUs, summing to 4.4 min.", "BoltzTraP2, band interpolation and Boltzmann transport, 4 runs (10 atoms): from 4 s (5 bands, 54 irreducible k-points) to 7 s (6 bands, 791 irreducible k-points) on 4 vCPUs (AMD EPYC), summing to 20 s.", "Together these used 72 vCPU-minutes."]}}